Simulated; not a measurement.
{"material": "PdSn on H-terminated diamond(001)", "family": "contacts to diamond", "design": {"semiconductor": "diamond", "face": "(001)", "contact": "PdSn", "termination": "H"}, "name": "PdSn on H-terminated diamond(001)", "semiconductor": "diamond", "semiconductor_face": "(001)", "contact": "PdSn", "contact_structure": "relaxed from COD 9008938", "contact_space_group": "Pnma", "spin": "none, so any magnetic order is left out", "terminating_element": "H", "segregated_element": null, "method": "Periodic cells of alternating semiconductor and contact, each with two interfaces and its own orientation of the contact, which takes the strain. The learned potential PET-MAD chose each cell's endings and arrangement. Our DFT code then relaxed all but the semiconductor's middle in r²SCAN (PAW, 480 eV). The shape in which the cell was searched couldn't hold the diamond's dimers in straight rows, so after its relaxation it was doubled, its dimers were aligned, and the potential and then r²SCAN relaxed it again, on the same k-points. A barrier joins r²SCAN's Fermi level to the bulk's HSE06 band edges through the electrostatic potential in that middle, with spin–orbit coupling in the valence edge. It and the interface energy are means of the cell's two interfaces. The interface energy is against the bulk semiconductor and the strained contact, whose strain energy is the learned potential's, at the chemical potentials given, which are in the middle of any range that is left free, and against the pure element for any added atoms. That with no reservoir has each cell at the potentials that favour it least, of those that the two crystals allow. A relaxation has settled once its forces are under 0.12 eV/Å and the next step promises under 0.03 eV, or once they are under 0.35 eV/Å and two steps have gained under 0.03 eV.", "check_against_measurements": {"summary": "This method failed its comparison with measurements on such contacts. Against published hole barriers of 38 contacts on bare or terminated diamond, it was 0.62 eV off (root mean square), and 0.31 eV too high on average. The difference between two contacts or terminations was 0.66 eV off, which ties with the 0.67 eV of predicting none. Compounds and interface energies are unchecked. That comparison came before terminated faces were made to keep their order, and a rerun of most of those cases was no better. The calculated gap is 5.30 eV, against a measured 5.47 (as quoted by Baumann and Nemanich, Journal of Applied Physics 83, 2072, 1998). So these values are this method's, and aren't known to be a real contact's.", "properties": {}}, "notes": ["with one cell, the barrier is that of the arrangement found, and another search could give a different one", "every interface is clean and at 0 K; the search lets the outer 3 to 4 Å of each crystal mix, which for a reactive metal can take up most or all of the contact, as that may be only 11 Å thick", "the search is short and can miss the lowest arrangement, and the barriers have no image lowering or band bending", "the k-mesh is shifted to leave out the zone's centre, so states at a band's very edge aren't sampled; a negative barrier means that the Fermi level lies in the band, and its size is rough", "VASP supplied the band edges' small steps from the k-mesh to the true extrema, and the spin–orbit shift", "each face has one terminating atom for each of its outer atoms, and the search favoured arrangements that keep that layer on it under the contact"], "caution": "Some of these results are doubtful; see the notes after them.", "electron_barrier_eV": 4.92, "hole_barrier_eV": 0.38, "hse06_band_gap_eV": 5.3, "interface_energy_J_per_m2": 1.18, "interface_energy_with_no_reservoir_J_per_m2": 1.55, "values_are": "means over the cells", "cells_without_a_result": 0, "barrier_standard_error_eV": 0.14, "barrier_standard_error_is": "from the 0.14 eV by which such a contact's cells usually scatter", "chemical_potentials_against_the_elements_eV": {"C": 0.0, "Pd": -0.57, "Sn": -0.57}, "cells": [{"contact_face": "(100)", "contact_strains_percent": [6.5, -6.1], "area_angstrom2": 101.4, "formula": "C352H32Pd40Sn48", "electron_barrier_eV": 4.92, "hole_barrier_eV": 0.38, "interface_energy_J_per_m2": 1.18, "k_mesh": [4, 2, 1], "largest_force_eV_per_angstrom": 0.175, "relaxation_settled": true, "thickest_mixed_layer_angstrom": 0.0, "contact_atoms": 88, "contact_atoms_over_3.6_angstrom_from_the_semiconductors": 88, "structure_from_the_learned_potential": {"lattice_angstrom": [[-5.035, 5.035, 0.0], [-5.035, -15.106, 0.0], [0.018, 1.986, 42.421]], "species": ["Sn", "Sn", "Pd", "Pd", "Pd", "Pd", "Sn", "Sn", "Sn", "Sn", "H", "H", "H", "H", "H", "H", "H", "H", "C", "C", "C", "C", "C", "C", "C", "C", "C", "C", "C", "C", "C", "C", "C", "C", "C", "C", "C", "C", "C", "C", "C", "C", "C", "C", "C", "C", "C", "C", "C", "C", "C", "C", "C", "C", "C", "C", "C", "C", "C", "C", "C", "C", "C", "C", "C", "C", "C", "C", "C", "C", "C", "C", "C", "C", "C", "C", "C", "C", "C", "C", "C", "C", "C", "C", "C", "C", "C", "C", "C", "C", "C", "C", "C", "C", "C", "C", "C", "C", "C", "C", "C", "C", "C", "C", "C", "C", "C", "C", "C", "C", "C", "C", "C", "C", "C", "C", "C", "C", "C", "C", "C", "C", "C", "C", "C", "C", "C", "C", "C", "C", "C", "C", "C", "C", "C", "C", "C", "C", "C", "C", "C", "C", "C", "C", "C", "C", "C", "C", "C", "C", "C", "C", "C", "C", "C", "C", "C", "C", "C", "C", "C", "C", "C", "C", "C", "C", "C", "C", "C", "C", "C", "C", "C", "C", "C", "C", "C", "C", "C", "C", "C", "C", "C", "C", "C", "C", "C", "C", "C", "C", "C", "C", "C", "C", "H", "H", "H", "H", "H", "H", "H", "H", "Sn", "Sn", "Sn", "Sn", "Pd", "Pd", "Pd", "Pd", "Sn", "Sn", "Sn", "Sn", "Pd", "Pd", "Pd", "Pd", "Sn", "Sn", "Sn", "Sn", "Pd", "Pd", "Pd", "Pd", "Sn", "Sn", "Sn", "Sn", "Pd", "Pd", "Pd", "Pd", "Sn", "Sn", "Sn", "Sn", "Pd", "Pd", "Pd", "Pd", "Sn", "Sn", "Sn", "Sn", "H", "H", "H", "H", "H", "H", "H", "H", "C", "C", "C", "C", "C", "C", "C", "C", "C", "C", "C", "C", "C", "C", "C", "C", "C", "C", "C", "C", "C", "C", "C", "C", "C", "C", "C", "C", "C", "C", "C", "C", "C", "C", "C", "C", "C", "C", "C", "C", "C", "C", "C", "C", "C", "C", "C", "C", "C", "C", "C", "C", "C", "C", "C", "C", "C", "C", "C", "C", "C", "C", "C", "C", "C", "C", "C", "C", "C", "C", "C", "C", "C", "C", "C", "C", "C", "C", "C", "C", "C", "C", "C", "C", "C", "C", "C", "C", "C", "C", "C", "C", "C", "C", "C", "C", "C", "C", "C", "C", "C", "C", "C", "C", "C", "C", "C", "C", "C", "C", "C", "C", "C", "C", "C", "C", "C", "C", "C", "C", "C", "C", "C", "C", "C", "C", "C", "C", "C", "C", "C", "C", "C", "C", "C", "C", "C", "C", "C", "C", "C", "C", "C", "C", "C", "C", "C", "C", "C", "C", "C", "C", "C", "C", "C", "C", "C", "C", "C", "C", "C", "C", "C", "C", "C", "C", "C", "C", "C", "C", "C", "C", "C", "C", "C", "C", "H", "H", "H", "H", "H", "H", "H", "H", "Sn", "Sn", "Sn", "Sn", "Pd", "Pd", "Pd", "Pd", "Sn", "Sn", "Sn", "Sn", "Pd", "Pd", "Pd", "Pd", "Sn", "Sn", "Sn", "Sn", "Pd", "Pd", "Pd", "Pd", "Sn", "Sn", "Sn", "Sn", "Pd", "Pd", "Pd", "Pd", "Sn", "Sn"], "cartesian_positions_angstrom": [[-0.629, 0.709, -15.778], [-1.902, -3.073, -15.785], [-5.665, -2.229, -14.681], [-4.42, 1.545, -14.684], [-2.625, -0.788, -14.632], [-3.89, -4.572, -14.623], [-6.364, 0.037, -13.332], [-5.104, 3.814, -13.33], [-3.713, -2.51, -12.837], [-2.454, 1.274, -12.854], [-6.32, -3.779, -9.84], [-6.315, -1.252, -9.835], [-6.319, 1.252, -9.838], [-3.762, -6.294, -9.835], [-3.747, 1.26, -9.83], [-3.754, -1.262, -9.83], [-3.752, -3.771, -9.833], [-1.277, -1.258, -9.838], [-6.743, -3.776, -8.833], [-3.33, 1.26, -8.821], [-6.741, -1.256, -8.829], [-3.328, -6.294, -8.832], [-6.739, 1.26, -8.83], [-3.326, -1.258, -8.824], [-3.325, -3.773, -8.828], [-1.707, -1.261, -8.832], [-3.684, -0.001, -8.013], [-3.683, 2.523, -8.018], [-3.684, -2.518, -8.014], [-6.382, 0.003, -8.016], [-1.35, -2.517, -8.015], [-1.35, -0.0, -8.023], [-6.384, -2.518, -8.02], [-3.68, -5.033, -8.019], [-2.514, 0.003, -7.031], [-2.514, -5.03, -7.03], [-5.033, -0.0, -7.198], [-5.035, -2.512, -7.203], [-2.518, -2.518, -7.027], [-2.516, 2.517, -7.03], [-5.033, 2.522, -7.204], [-5.035, 5.035, -7.211], [-2.518, -6.293, -6.177], [-2.518, -1.256, -6.175], [-5.036, -3.779, -6.284], [-5.038, 1.263, -6.277], [-2.515, -3.776, -6.182], [-5.036, -1.258, -6.273], [-5.038, 3.781, -6.28], [-2.517, 1.259, -6.183], [-3.795, -6.294, -5.337], [-1.245, -1.259, -5.333], [-6.281, -3.776, -5.341], [-3.79, -1.258, -5.333], [-1.246, -3.775, -5.334], [-3.79, -3.773, -5.34], [-6.281, -1.257, -5.333], [-3.79, 1.258, -5.338], [-3.789, -2.518, -4.447], [-1.246, -2.517, -4.445], [-3.788, -5.033, -4.45], [-6.283, 0.002, -4.446], [-3.788, 2.518, -4.449], [-1.247, 0.003, -4.449], [-6.282, -2.519, -4.449], [-3.788, 0.001, -4.446], [-2.518, -5.036, -3.561], [-2.518, -2.518, -3.561], [-2.518, 0.0, -3.561], [-5.036, -2.518, -3.561], [-5.036, 0.0, -3.561], [-5.036, 2.518, -3.561], [-2.518, -7.553, -3.561], [-5.036, -5.036, -3.561], [-2.518, -3.777, -2.67], [-2.518, -1.259, -2.67], [-2.518, 1.259, -2.67], [-5.036, -1.259, -2.67], [-5.036, 1.259, -2.67], [-5.036, 3.777, -2.67], [-2.518, -6.294, -2.67], [-5.036, -3.777, -2.67], [-6.294, -1.259, -1.78], [-6.294, 1.259, -1.78], [-1.259, -1.259, -1.78], [-3.777, -3.777, -1.78], [-3.777, -1.259, -1.78], [-3.777, 1.259, -1.78], [-6.294, -3.777, -1.78], [-1.259, 1.259, -1.78], [-6.294, 0.0, -0.89], [-1.259, -2.518, -0.89], [-1.259, 0.0, -0.89], [-3.777, -2.518, -0.89], [-3.777, 0.0, -0.89], [-3.777, 2.518, -0.89], [-6.294, -2.518, -0.89], [-3.777, -5.036, -0.89], [-5.036, -2.518, 0.0], [-5.036, 0.0, 0.0], [-5.036, 2.518, 0.0], [-2.518, -5.036, 0.0], [-2.518, -2.518, 0.0], [-2.518, 0.0, 0.0], [-5.036, -5.036, 0.0], [-2.518, -7.553, 0.0], [-5.036, -1.259, 0.89], [-5.036, 1.259, 0.89], [-5.036, 3.777, 0.89], [-2.518, -3.777, 0.89], [-2.518, -1.259, 0.89], [-2.518, 1.259, 0.89], [-5.036, -3.777, 0.89], [-2.518, -6.294, 0.89], [-3.777, -3.777, 1.78], [-3.777, -1.259, 1.78], [-3.777, 1.259, 1.78], [-6.294, -1.259, 1.78], [-6.294, 1.259, 1.78], [-1.259, -1.259, 1.78], [-1.259, 1.259, 1.78], [-6.294, -3.777, 1.78], [-3.777, -2.518, 2.67], [-3.777, 0.0, 2.67], [-3.777, 2.518, 2.67], [-6.294, 0.0, 2.67], [-1.259, -2.518, 2.67], [-1.259, 0.0, 2.67], [-3.777, -5.036, 2.67], [-6.294, -2.518, 2.67], [-2.518, -5.036, 3.561], [-2.518, -2.518, 3.561], [-2.518, 0.0, 3.561], [-5.036, -2.518, 3.561], [-5.036, 0.0, 3.561], [-5.036, 2.518, 3.561], [-2.518, -7.553, 3.561], [-5.036, -5.036, 3.561], [-2.52, -6.293, 4.455], [-2.52, -3.778, 4.454], [-5.036, -3.778, 4.445], [-5.038, 3.778, 4.444], [-2.521, 1.258, 4.454], [-2.518, -1.258, 4.452], [-5.038, 1.257, 4.443], [-5.036, -1.257, 4.444], [-6.283, -3.774, 5.339], [-1.249, -1.256, 5.338], [-3.79, -3.773, 5.34], [-3.793, -6.292, 5.34], [-6.282, -1.256, 5.338], [-1.248, -3.774, 5.338], [-3.789, -1.256, 5.337], [-3.792, 1.261, 5.338], [-1.249, -2.514, 6.229], [-3.795, 0.001, 6.23], [-6.283, 0.004, 6.232], [-6.282, -2.515, 6.231], [-3.79, 2.519, 6.232], [-3.796, -5.032, 6.233], [-3.786, -2.513, 6.232], [-1.247, 0.001, 6.232], [-5.039, 2.518, 7.172], [-2.522, -5.03, 7.075], [-2.521, 0.005, 7.072], [-5.034, -2.518, 7.17], [-7.553, -2.513, 7.067], [-5.038, 0.001, 7.166], [-2.517, -2.513, 7.07], [-5.038, -5.037, 7.17], [-5.039, 1.256, 8.099], [-2.522, -1.252, 7.917], [-5.038, -3.779, 8.098], [-2.522, 1.261, 7.919], [-2.522, -3.772, 7.921], [-5.04, 3.779, 8.099], [-2.521, -6.288, 7.919], [-5.038, -1.255, 8.096], [-6.393, -3.777, 8.909], [-6.393, -1.255, 8.909], [-1.359, -3.776, 8.912], [-3.686, -3.774, 8.915], [-1.36, -1.254, 8.91], [-3.685, -6.288, 8.913], [-3.685, -1.253, 8.911], [-3.685, 1.261, 8.912], [-6.74, -2.516, 9.718], [-3.331, 2.521, 9.718], [-3.335, 0.004, 9.719], [-1.715, -2.515, 9.716], [-3.333, -5.032, 9.722], [-6.751, 0.001, 9.717], [-1.718, 0.004, 9.714], [-3.335, -2.513, 9.72], [-3.765, 0.009, 10.723], [-6.309, -2.513, 10.722], [-3.768, 2.52, 10.72], [-3.762, -5.033, 10.725], [-1.285, -2.514, 10.72], [-1.291, 0.001, 10.719], [-6.325, -0.002, 10.723], [-3.772, -2.514, 10.723], [-5.843, -2.297, 13.721], [-4.614, 1.476, 13.703], [-1.952, -1.058, 14.203], [-3.207, -4.826, 14.22], [-4.442, 3.524, 15.51], [-5.691, -0.239, 15.513], [-2.652, 1.208, 15.546], [-3.902, -2.563, 15.572], [-2.645, -6.766, 16.654], [-1.39, -2.99, 16.66], [-3.82, -0.487, 17.369], [-5.085, -4.27, 17.366], [-6.384, -0.055, 18.509], [-5.124, 3.723, 18.508], [-3.184, -2.749, 18.666], [-1.918, 1.029, 18.662], [-5.718, -2.317, 19.78], [-4.454, 1.463, 19.781], [-1.926, -1.066, 20.448], [-3.188, -4.845, 20.448], [-5.68, -0.227, 21.583], [-4.417, 3.552, 21.585], [-3.873, -2.582, 21.714], [-2.611, 1.197, 21.715], [-2.591, -6.778, 22.848], [-1.33, -2.998, 22.847], [-3.837, -0.494, 23.518], [-5.099, -4.273, 23.519], [-6.37, -0.059, 24.631], [-5.114, 3.72, 24.636], [-3.168, -2.756, 24.788], [-1.906, 1.024, 24.792], [-5.731, -2.319, 25.931], [-4.472, 1.458, 25.929], [-3.145, -6.842, -15.786], [-4.402, -10.612, -15.778], [-8.18, -9.782, -14.662], [-6.918, -6.003, -14.672], [-5.128, -8.324, -14.621], [-6.392, -12.108, -14.636], [-8.875, -7.509, -13.33], [-7.611, -3.732, -13.331], [-6.202, -10.066, -12.835], [-4.981, -6.278, -12.806], [-8.79, -11.33, -9.84], [-8.782, -8.804, -9.839], [-8.792, -6.299, -9.836], [-6.326, -13.848, -9.833], [-6.305, -6.299, -9.836], [-6.308, -8.816, -9.833], [-6.311, -11.327, -9.834], [-3.75, -8.81, -9.84], [-8.36, -11.328, -8.834], [-6.743, -6.298, -8.835], [-8.36, -8.81, -8.832], [-6.747, -13.847, -8.826], [-8.366, -6.294, -8.829], [-6.736, -8.812, -8.829], [-6.74, -11.33, -8.829], [-3.328, -8.813, -8.831], [-6.384, -7.553, -8.016], [-6.388, -5.037, -8.024], [-6.385, -10.071, -8.016], [-8.721, -7.555, -8.016], [-3.686, -10.069, -8.016], [-3.684, -7.554, -8.021], [-8.716, -10.069, -8.02], [-6.385, -12.59, -8.018], [-5.033, -7.552, -7.205], [-5.037, -12.585, -7.204], [-7.552, -7.555, -7.03], [-7.55, -10.064, -7.028], [-5.036, -10.073, -7.201], [-5.035, -5.039, -7.212], [-7.551, -5.032, -7.032], [-7.553, -2.519, -7.034], [-5.034, -13.848, -6.282], [-5.035, -8.811, -6.278], [-7.551, -11.328, -6.176], [-7.552, -6.294, -6.177], [-5.034, -11.33, -6.275], [-7.553, -8.808, -6.181], [-7.552, -3.775, -6.188], [-5.038, -6.293, -6.281], [-6.279, -13.844, -5.338], [-3.787, -8.814, -5.34], [-8.828, -11.33, -5.339], [-6.28, -8.813, -5.336], [-3.79, -11.329, -5.335], [-6.277, -11.326, -5.334], [-8.826, -8.809, -5.337], [-6.278, -6.294, -5.334], [-6.282, -10.069, -4.445], [-3.788, -10.07, -4.447], [-6.283, -12.586, -4.448], [-8.823, -7.552, -4.446], [-6.282, -5.033, -4.449], [-3.788, -7.554, -4.45], [-8.824, -10.07, -4.45], [-6.283, -7.554, -4.447], [-5.035, -12.589, -3.561], [-5.035, -10.071, -3.561], [-5.035, -7.553, -3.561], [-7.553, -10.071, -3.561], [-7.553, -7.553, -3.561], [-7.553, -5.036, -3.561], [-5.035, -15.106, -3.561], [-7.553, -12.589, -3.561], [-5.035, -11.33, -2.67], [-5.035, -8.812, -2.67], [-5.035, -6.294, -2.67], [-7.553, -8.812, -2.67], [-7.553, -6.294, -2.67], [-7.553, -3.777, -2.67], [-5.035, -13.848, -2.67], [-7.553, -11.33, -2.67], [-8.812, -8.812, -1.78], [-8.812, -6.294, -1.78], [-3.777, -8.812, -1.78], [-6.294, -11.33, -1.78], [-6.294, -8.812, -1.78], [-6.294, -6.294, -1.78], [-8.812, -11.33, -1.78], [-3.777, -6.294, -1.78], [-8.812, -7.553, -0.89], [-3.777, -10.071, -0.89], [-3.777, -7.553, -0.89], [-6.294, -10.071, -0.89], [-6.294, -7.553, -0.89], [-6.294, -5.036, -0.89], [-8.812, -10.071, -0.89], [-6.294, -12.589, -0.89], [-7.553, -10.071, 0.0], [-7.553, -7.553, 0.0], [-7.553, -5.036, 0.0], [-5.035, -12.589, 0.0], [-5.035, -10.071, 0.0], [-5.035, -7.553, 0.0], [-7.553, -12.589, 0.0], [-5.035, -15.106, 0.0], [-7.553, -8.812, 0.89], [-7.553, -6.294, 0.89], [-7.553, -3.777, 0.89], [-5.035, -11.33, 0.89], [-5.035, -8.812, 0.89], [-5.035, -6.294, 0.89], [-7.553, -11.33, 0.89], [-5.035, -13.848, 0.89], [-6.294, -11.33, 1.78], [-6.294, -8.812, 1.78], [-6.294, -6.294, 1.78], [-8.812, -8.812, 1.78], [-8.812, -6.294, 1.78], [-3.777, -8.812, 1.78], [-3.777, -6.294, 1.78], [-8.812, -11.33, 1.78], [-6.294, -10.071, 2.67], [-6.294, -7.553, 2.67], [-6.294, -5.036, 2.67], [-8.812, -7.553, 2.67], [-3.777, -10.071, 2.67], [-3.777, -7.553, 2.67], [-6.294, -12.589, 2.67], [-8.812, -10.071, 2.67], [-5.035, -12.589, 3.561], [-5.035, -10.071, 3.561], [-5.035, -7.553, 3.561], [-7.553, -10.071, 3.561], [-7.553, -7.553, 3.561], [-7.553, -5.036, 3.561], [-5.035, -15.106, 3.561], [-7.553, -12.589, 3.561], [-5.037, -13.849, 4.446], [-5.037, -11.329, 4.445], [-7.556, -11.329, 4.455], [-7.555, -3.778, 4.454], [-5.038, -6.293, 4.445], [-5.037, -8.814, 4.443], [-7.556, -6.294, 4.452], [-7.553, -8.813, 4.454], [-8.829, -11.327, 5.34], [-3.792, -8.809, 5.337], [-6.284, -11.324, 5.339], [-6.284, -13.846, 5.34], [-8.825, -8.81, 5.34], [-3.79, -11.326, 5.339], [-6.282, -8.809, 5.338], [-6.285, -6.292, 5.337], [-3.796, -10.067, 6.231], [-6.282, -7.55, 6.23], [-8.822, -7.55, 6.231], [-8.831, -10.068, 6.233], [-6.281, -5.034, 6.232], [-6.283, -12.585, 6.23], [-6.282, -10.066, 6.233], [-3.789, -7.552, 6.232], [-7.557, -5.031, 7.072], [-5.035, -12.588, 7.171], [-5.037, -7.551, 7.172], [-7.556, -10.064, 7.074], [-10.076, -10.07, 7.169], [-7.552, -7.547, 7.068], [-5.038, -10.067, 7.169], [-7.554, -12.585, 7.068], [-7.553, -6.288, 7.919], [-5.038, -8.812, 8.1], [-7.556, -11.324, 7.917], [-5.039, -6.292, 8.101], [-5.037, -11.324, 8.097], [-7.554, -3.774, 7.916], [-5.039, -13.848, 8.1], [-7.555, -8.804, 7.919], [-8.72, -11.326, 8.909], [-8.72, -8.808, 8.911], [-3.683, -11.327, 8.91], [-6.392, -11.322, 8.908], [-3.682, -8.806, 8.91], [-6.395, -13.844, 8.912], [-6.393, -8.806, 8.913], [-6.393, -6.287, 8.913], [-8.366, -10.068, 9.71], [-6.749, -5.03, 9.717], [-6.748, -7.547, 9.719], [-3.331, -10.067, 9.713], [-6.746, -12.581, 9.716], [-8.366, -7.549, 9.721], [-3.327, -7.548, 9.721], [-6.749, -10.067, 9.715], [-6.313, -7.544, 10.722], [-8.79, -10.065, 10.715], [-6.322, -5.03, 10.722], [-6.313, -12.579, 10.72], [-3.753, -10.062, 10.72], [-3.758, -7.551, 10.725], [-8.796, -7.551, 10.726], [-6.328, -10.066, 10.722], [-8.396, -9.845, 13.727], [-7.124, -6.083, 13.725], [-4.473, -8.608, 14.197], [-5.719, -12.386, 14.21], [-6.952, -4.016, 15.506], [-8.21, -7.799, 15.522], [-5.162, -6.345, 15.56], [-6.422, -10.121, 15.553], [-5.171, -14.324, 16.649], [-3.906, -10.54, 16.65], [-6.335, -8.048, 17.366], [-7.599, -11.824, 17.359], [-8.904, -7.611, 18.506], [-7.645, -3.833, 18.506], [-5.697, -10.306, 18.66], [-4.438, -6.527, 18.663], [-8.23, -9.869, 19.777], [-6.975, -6.094, 19.777], [-4.447, -8.623, 20.447], [-5.702, -12.396, 20.449], [-8.195, -7.781, 21.585], [-6.941, -4.007, 21.584], [-6.392, -10.135, 21.716], [-5.134, -6.361, 21.714], [-5.105, -14.327, 22.85], [-3.851, -10.554, 22.85], [-6.357, -8.047, 23.524], [-7.615, -11.822, 23.525], [-8.887, -7.609, 24.64], [-7.63, -3.838, 24.637], [-5.683, -10.305, 24.795], [-4.425, -6.531, 24.793], [-8.252, -9.869, 25.939], [-6.988, -6.096, 25.943]]}, "structure_relaxed_in_r2scan": {"lattice_angstrom": [[-5.035, 5.035, 0.0], [-5.035, -15.106, 0.0], [0.002, 1.999, 42.548]], "species": ["Sn", "Sn", "Pd", "Pd", "Pd", "Pd", "Sn", "Sn", "Sn", "Sn", "H", "H", "H", "H", "H", "H", "H", "H", "C", "C", "C", "C", "C", "C", "C", "C", "C", "C", "C", "C", "C", "C", "C", "C", "C", "C", "C", "C", "C", "C", "C", "C", "C", "C", "C", "C", "C", "C", "C", "C", "C", "C", "C", "C", "C", "C", "C", "C", "C", "C", "C", "C", "C", "C", "C", "C", "C", "C", "C", "C", "C", "C", "C", "C", "C", "C", "C", "C", "C", "C", "C", "C", "C", "C", "C", "C", "C", "C", "C", "C", "C", "C", "C", "C", "C", "C", "C", "C", "C", "C", "C", "C", "C", "C", "C", "C", "C", "C", "C", "C", "C", "C", "C", "C", "C", "C", "C", "C", "C", "C", "C", "C", "C", "C", "C", "C", "C", "C", "C", "C", "C", "C", "C", "C", "C", "C", "C", "C", "C", "C", "C", "C", "C", "C", "C", "C", "C", "C", "C", "C", "C", "C", "C", "C", "C", "C", "C", "C", "C", "C", "C", "C", "C", "C", "C", "C", "C", "C", "C", "C", "C", "C", "C", "C", "C", "C", "C", "C", "C", "C", "C", "C", "C", "C", "C", "C", "C", "C", "C", "C", "C", "C", "C", "C", "H", "H", "H", "H", "H", "H", "H", "H", "Sn", "Sn", "Sn", "Sn", "Pd", "Pd", "Pd", "Pd", "Sn", "Sn", "Sn", "Sn", "Pd", "Pd", "Pd", "Pd", "Sn", "Sn", "Sn", "Sn", "Pd", "Pd", "Pd", "Pd", "Sn", "Sn", "Sn", "Sn", "Pd", "Pd", "Pd", "Pd", "Sn", "Sn", "Sn", "Sn", "Pd", "Pd", "Pd", "Pd", "Sn", "Sn", "Sn", "Sn", "H", "H", "H", "H", "H", "H", "H", "H", "C", "C", "C", "C", "C", "C", "C", "C", "C", "C", "C", "C", "C", "C", "C", "C", "C", "C", "C", "C", "C", "C", "C", "C", "C", "C", "C", "C", "C", "C", "C", "C", "C", "C", "C", "C", "C", "C", "C", "C", "C", "C", "C", "C", "C", "C", "C", "C", "C", "C", "C", "C", "C", "C", "C", "C", "C", "C", "C", "C", "C", "C", "C", "C", "C", "C", "C", "C", "C", "C", "C", "C", "C", "C", "C", "C", "C", "C", "C", "C", "C", "C", "C", "C", "C", "C", "C", "C", "C", "C", "C", "C", "C", "C", "C", "C", "C", "C", "C", "C", "C", "C", "C", "C", "C", "C", "C", "C", "C", "C", "C", "C", "C", "C", "C", "C", "C", "C", "C", "C", "C", "C", "C", "C", "C", "C", "C", "C", "C", "C", "C", "C", "C", "C", "C", "C", "C", "C", "C", "C", "C", "C", "C", "C", "C", "C", "C", "C", "C", "C", "C", "C", "C", "C", "C", "C", "C", "C", "C", "C", "C", "C", "C", "C", "C", "C", "C", "C", "C", "C", "C", "C", "C", "C", "C", "C", "H", "H", "H", "H", "H", "H", "H", "H", "Sn", "Sn", "Sn", "Sn", "Pd", "Pd", "Pd", "Pd", "Sn", "Sn", "Sn", "Sn", "Pd", "Pd", "Pd", "Pd", "Sn", "Sn", "Sn", "Sn", "Pd", "Pd", "Pd", "Pd", "Sn", "Sn", "Sn", "Sn", "Pd", "Pd", "Pd", "Pd", "Sn", "Sn"], "cartesian_positions_angstrom": [[-0.62, 0.724, -15.877], [-1.886, -3.053, -15.882], [-5.697, -2.265, -14.725], [-4.455, 1.504, -14.72], [-2.609, -0.762, -14.707], [-3.873, -4.541, -14.71], [-6.383, 0.028, -13.386], [-5.118, 3.805, -13.384], [-3.704, -2.497, -12.904], [-2.444, 1.295, -12.92], [-6.318, -3.778, -9.839], [-6.318, -1.259, -9.835], [-6.318, 1.261, -9.84], [-3.756, -6.294, -9.834], [-3.751, 1.259, -9.834], [-3.753, -1.258, -9.834], [-3.751, -3.776, -9.834], [-1.281, -1.257, -9.84], [-6.744, -3.778, -8.831], [-3.327, 1.259, -8.826], [-6.743, -1.258, -8.828], [-3.328, -6.294, -8.828], [-6.74, 1.261, -8.831], [-3.326, -1.258, -8.827], [-3.326, -3.776, -8.827], [-1.706, -1.258, -8.832], [-3.684, 0.0, -8.019], [-3.684, 2.519, -8.019], [-3.685, -2.517, -8.019], [-6.386, 0.002, -8.02], [-1.35, -2.515, -8.021], [-1.351, 0.0, -8.02], [-6.387, -2.519, -8.021], [-3.684, -5.035, -8.02], [-2.517, 0.002, -7.027], [-2.518, -5.035, -7.027], [-5.035, 0.002, -7.214], [-5.036, -2.519, -7.214], [-2.517, -2.518, -7.027], [-2.517, 2.518, -7.026], [-5.035, 2.518, -7.214], [-5.035, 5.038, -7.215], [-2.518, -6.294, -6.179], [-2.518, -1.258, -6.18], [-5.036, -3.778, -6.287], [-5.035, 1.26, -6.286], [-2.517, -3.776, -6.179], [-5.036, -1.258, -6.289], [-5.034, 3.778, -6.289], [-2.517, 1.26, -6.177], [-3.79, -6.295, -5.341], [-1.246, -1.259, -5.342], [-6.281, -3.776, -5.342], [-3.79, -1.258, -5.342], [-1.246, -3.776, -5.342], [-3.79, -3.777, -5.342], [-6.281, -1.26, -5.342], [-3.789, 1.259, -5.341], [-3.79, -2.518, -4.453], [-1.245, -2.518, -4.452], [-3.79, -5.035, -4.452], [-6.281, -0.0, -4.452], [-3.79, 2.518, -4.452], [-1.245, 0.0, -4.452], [-6.28, -2.518, -4.452], [-3.79, 0.0, -4.452], [-2.518, -5.036, -3.561], [-2.518, -2.518, -3.561], [-2.518, 0.0, -3.561], [-5.036, -2.518, -3.561], [-5.036, 0.0, -3.561], [-5.036, 2.518, -3.561], [-2.518, -7.553, -3.561], [-5.036, -5.036, -3.561], [-2.518, -3.777, -2.67], [-2.518, -1.259, -2.67], [-2.518, 1.259, -2.67], [-5.036, -1.259, -2.67], [-5.036, 1.259, -2.67], [-5.036, 3.777, -2.67], [-2.518, -6.294, -2.67], [-5.036, -3.777, -2.67], [-6.294, -1.259, -1.78], [-6.294, 1.259, -1.78], [-1.259, -1.259, -1.78], [-3.777, -3.777, -1.78], [-3.777, -1.259, -1.78], [-3.777, 1.259, -1.78], [-6.294, -3.777, -1.78], [-1.259, 1.259, -1.78], [-6.294, 0.0, -0.89], [-1.259, -2.518, -0.89], [-1.259, 0.0, -0.89], [-3.777, -2.518, -0.89], [-3.777, 0.0, -0.89], [-3.777, 2.518, -0.89], [-6.294, -2.518, -0.89], [-3.777, -5.036, -0.89], [-5.036, -2.518, 0.0], [-5.036, 0.0, 0.0], [-5.036, 2.518, 0.0], [-2.518, -5.036, 0.0], [-2.518, -2.518, 0.0], [-2.518, 0.0, 0.0], [-5.036, -5.036, 0.0], [-2.518, -7.553, 0.0], [-5.036, -1.259, 0.89], [-5.036, 1.259, 0.89], [-5.036, 3.777, 0.89], [-2.518, -3.777, 0.89], [-2.518, -1.259, 0.89], [-2.518, 1.259, 0.89], [-5.036, -3.777, 0.89], [-2.518, -6.294, 0.89], [-3.777, -3.777, 1.78], [-3.777, -1.259, 1.78], [-3.777, 1.259, 1.78], [-6.294, -1.259, 1.78], [-6.294, 1.259, 1.78], [-1.259, -1.259, 1.78], [-1.259, 1.259, 1.78], [-6.294, -3.777, 1.78], [-3.777, -2.518, 2.67], [-3.777, 0.0, 2.67], [-3.777, 2.518, 2.67], [-6.294, 0.0, 2.67], [-1.259, -2.518, 2.67], [-1.259, 0.0, 2.67], [-3.777, -5.036, 2.67], [-6.294, -2.518, 2.67], [-2.518, -5.036, 3.561], [-2.518, -2.518, 3.561], [-2.518, 0.0, 3.561], [-5.036, -2.518, 3.561], [-5.036, 0.0, 3.561], [-5.036, 2.518, 3.561], [-2.518, -7.553, 3.561], [-5.036, -5.036, 3.561], [-2.517, -6.294, 4.453], [-2.518, -3.777, 4.454], [-5.035, -3.777, 4.446], [-5.035, 3.777, 4.447], [-2.518, 1.258, 4.453], [-2.517, -1.259, 4.454], [-5.035, 1.259, 4.447], [-5.036, -1.259, 4.447], [-6.28, -3.776, 5.34], [-1.245, -1.26, 5.342], [-3.79, -3.777, 5.341], [-3.789, -6.294, 5.34], [-6.282, -1.26, 5.34], [-1.246, -3.776, 5.341], [-3.79, -1.259, 5.341], [-3.789, 1.259, 5.341], [-1.244, -2.518, 6.231], [-3.792, 0.0, 6.231], [-6.28, -0.0, 6.23], [-6.28, -2.518, 6.23], [-3.793, 2.518, 6.231], [-3.792, -5.036, 6.231], [-3.794, -2.518, 6.231], [-1.243, 0.0, 6.23], [-5.036, 2.518, 7.177], [-2.518, -5.036, 7.068], [-2.517, -0.0, 7.067], [-5.037, -2.518, 7.178], [-7.555, -2.518, 7.066], [-5.036, -0.0, 7.178], [-2.519, -2.518, 7.066], [-5.036, -5.036, 7.178], [-5.035, 1.259, 8.103], [-2.519, -1.259, 7.918], [-5.037, -3.776, 8.103], [-2.519, 1.259, 7.917], [-2.52, -3.776, 7.918], [-5.035, 3.776, 8.102], [-2.52, -6.295, 7.918], [-5.036, -1.26, 8.103], [-6.386, -3.777, 8.908], [-6.386, -1.26, 8.908], [-1.35, -3.777, 8.909], [-3.688, -3.778, 8.911], [-1.349, -1.26, 8.909], [-3.688, -6.295, 8.911], [-3.687, -1.26, 8.911], [-3.687, 1.259, 8.911], [-6.744, -2.519, 9.715], [-3.329, 2.518, 9.718], [-3.33, -0.001, 9.717], [-1.71, -2.518, 9.716], [-3.329, -5.036, 9.718], [-6.744, -0.001, 9.716], [-1.71, -0.0, 9.714], [-3.331, -2.519, 9.72], [-3.759, 0.001, 10.723], [-6.316, -2.518, 10.721], [-3.758, 2.519, 10.724], [-3.758, -5.037, 10.724], [-1.282, -2.519, 10.722], [-1.282, -0.0, 10.72], [-6.317, -0.002, 10.723], [-3.759, -2.519, 10.726], [-5.846, -2.316, 13.75], [-4.604, 1.45, 13.735], [-1.944, -1.062, 14.224], [-3.188, -4.831, 14.23], [-4.454, 3.493, 15.543], [-5.696, -0.269, 15.551], [-2.612, 1.235, 15.56], [-3.863, -2.537, 15.576], [-2.648, -6.789, 16.718], [-1.394, -3.015, 16.724], [-3.794, -0.475, 17.4], [-5.056, -4.256, 17.395], [-6.37, -0.037, 18.577], [-5.106, 3.745, 18.571], [-3.16, -2.735, 18.73], [-1.895, 1.05, 18.722], [-5.72, -2.317, 19.84], [-4.458, 1.464, 19.837], [-1.905, -1.027, 20.498], [-3.168, -4.809, 20.504], [-5.707, -0.266, 21.635], [-4.444, 3.514, 21.636], [-3.852, -2.537, 21.746], [-2.592, 1.242, 21.746], [-2.618, -6.811, 22.885], [-1.356, -3.029, 22.878], [-3.84, -0.487, 23.543], [-5.1, -4.267, 23.547], [-6.4, -0.066, 24.652], [-5.147, 3.706, 24.66], [-3.19, -2.767, 24.807], [-1.932, 1.006, 24.813], [-5.763, -2.323, 25.983], [-4.505, 1.449, 25.992], [-3.13, -6.823, -15.885], [-4.39, -10.594, -15.877], [-8.22, -9.822, -14.706], [-6.949, -6.036, -14.736], [-5.107, -8.294, -14.701], [-6.372, -12.082, -14.716], [-8.874, -7.511, -13.386], [-7.621, -3.744, -13.388], [-6.196, -10.046, -12.91], [-4.982, -6.247, -12.89], [-8.79, -11.33, -9.839], [-8.788, -8.812, -9.84], [-8.791, -6.294, -9.839], [-6.317, -13.846, -9.835], [-6.315, -6.295, -9.836], [-6.317, -8.814, -9.837], [-6.316, -11.329, -9.836], [-3.756, -8.812, -9.839], [-8.364, -11.33, -8.832], [-6.743, -6.295, -8.829], [-8.364, -8.812, -8.832], [-6.742, -13.846, -8.827], [-8.364, -6.294, -8.832], [-6.743, -8.812, -8.83], [-6.743, -11.33, -8.829], [-3.33, -8.813, -8.832], [-6.387, -7.554, -8.02], [-6.386, -5.036, -8.02], [-6.386, -10.071, -8.02], [-8.721, -7.553, -8.022], [-3.685, -10.072, -8.021], [-3.684, -7.554, -8.02], [-8.72, -10.071, -8.022], [-6.386, -12.588, -8.018], [-5.036, -7.552, -7.216], [-5.035, -12.591, -7.215], [-7.554, -7.554, -7.028], [-7.553, -10.07, -7.028], [-5.035, -10.07, -7.214], [-5.035, -5.037, -7.215], [-7.554, -5.034, -7.028], [-7.553, -2.518, -7.028], [-5.035, -13.847, -6.286], [-5.035, -8.811, -6.288], [-7.553, -11.329, -6.18], [-7.554, -6.294, -6.18], [-5.035, -11.331, -6.289], [-7.553, -8.812, -6.179], [-7.553, -3.777, -6.179], [-5.035, -6.294, -6.287], [-6.281, -13.847, -5.341], [-3.79, -8.812, -5.342], [-8.825, -11.33, -5.341], [-6.281, -8.813, -5.343], [-3.79, -11.329, -5.342], [-6.281, -11.33, -5.342], [-8.824, -8.812, -5.341], [-6.282, -6.294, -5.342], [-6.28, -10.071, -4.452], [-3.79, -10.07, -4.452], [-6.28, -12.588, -4.452], [-8.826, -7.553, -4.452], [-6.28, -5.035, -4.452], [-3.79, -7.554, -4.452], [-8.826, -10.071, -4.452], [-6.281, -7.554, -4.452], [-5.035, -12.589, -3.561], [-5.035, -10.071, -3.561], [-5.035, -7.553, -3.561], [-7.553, -10.071, -3.561], [-7.553, -7.553, -3.561], [-7.553, -5.036, -3.561], [-5.035, -15.106, -3.561], [-7.553, -12.589, -3.561], [-5.035, -11.33, -2.67], [-5.035, -8.812, -2.67], [-5.035, -6.294, -2.67], [-7.553, -8.812, -2.67], [-7.553, -6.294, -2.67], [-7.553, -3.777, -2.67], [-5.035, -13.848, -2.67], [-7.553, -11.33, -2.67], [-8.812, -8.812, -1.78], [-8.812, -6.294, -1.78], [-3.777, -8.812, -1.78], [-6.294, -11.33, -1.78], [-6.294, -8.812, -1.78], [-6.294, -6.294, -1.78], [-8.812, -11.33, -1.78], [-3.777, -6.294, -1.78], [-8.812, -7.553, -0.89], [-3.777, -10.071, -0.89], [-3.777, -7.553, -0.89], [-6.294, -10.071, -0.89], [-6.294, -7.553, -0.89], [-6.294, -5.036, -0.89], [-8.812, -10.071, -0.89], [-6.294, -12.589, -0.89], [-7.553, -10.071, 0.0], [-7.553, -7.553, 0.0], [-7.553, -5.036, 0.0], [-5.035, -12.589, 0.0], [-5.035, -10.071, 0.0], [-5.035, -7.553, 0.0], [-7.553, -12.589, 0.0], [-5.035, -15.106, 0.0], [-7.553, -8.812, 0.89], [-7.553, -6.294, 0.89], [-7.553, -3.777, 0.89], [-5.035, -11.33, 0.89], [-5.035, -8.812, 0.89], [-5.035, -6.294, 0.89], [-7.553, -11.33, 0.89], [-5.035, -13.848, 0.89], [-6.294, -11.33, 1.78], [-6.294, -8.812, 1.78], [-6.294, -6.294, 1.78], [-8.812, -8.812, 1.78], [-8.812, -6.294, 1.78], [-3.777, -8.812, 1.78], [-3.777, -6.294, 1.78], [-8.812, -11.33, 1.78], [-6.294, -10.071, 2.67], [-6.294, -7.553, 2.67], [-6.294, -5.036, 2.67], [-8.812, -7.553, 2.67], [-3.777, -10.071, 2.67], [-3.777, -7.553, 2.67], [-6.294, -12.589, 2.67], [-8.812, -10.071, 2.67], [-5.035, -12.589, 3.561], [-5.035, -10.071, 3.561], [-5.035, -7.553, 3.561], [-7.553, -10.071, 3.561], [-7.553, -7.553, 3.561], [-7.553, -5.036, 3.561], [-5.035, -15.106, 3.561], [-7.553, -12.589, 3.561], [-5.034, -13.848, 4.446], [-5.036, -11.33, 4.446], [-7.553, -11.33, 4.453], [-7.553, -3.777, 4.454], [-5.034, -6.294, 4.446], [-5.036, -8.812, 4.447], [-7.553, -6.294, 4.454], [-7.553, -8.812, 4.454], [-8.824, -11.33, 5.341], [-3.789, -8.812, 5.341], [-6.281, -11.33, 5.34], [-6.281, -13.847, 5.339], [-8.824, -8.813, 5.341], [-3.79, -11.33, 5.34], [-6.281, -8.811, 5.341], [-6.28, -6.295, 5.34], [-3.792, -10.071, 6.231], [-6.28, -7.553, 6.231], [-8.828, -7.554, 6.23], [-8.827, -10.071, 6.231], [-6.279, -5.036, 6.23], [-6.28, -12.589, 6.229], [-6.279, -10.071, 6.23], [-3.793, -7.552, 6.23], [-7.553, -5.035, 7.067], [-5.037, -12.588, 7.176], [-5.036, -7.552, 7.177], [-7.552, -10.07, 7.068], [-10.071, -10.071, 7.178], [-7.554, -7.552, 7.066], [-5.036, -10.07, 7.178], [-7.554, -12.589, 7.066], [-7.554, -6.294, 7.918], [-5.036, -8.81, 8.103], [-7.553, -11.33, 7.917], [-5.037, -6.295, 8.103], [-5.036, -11.33, 8.102], [-7.554, -3.776, 7.917], [-5.035, -13.846, 8.101], [-7.554, -8.81, 7.917], [-8.722, -11.33, 8.908], [-8.722, -8.81, 8.908], [-3.686, -11.329, 8.91], [-6.385, -11.329, 8.909], [-3.687, -8.812, 8.91], [-6.385, -13.848, 8.908], [-6.386, -8.812, 8.909], [-6.386, -6.293, 8.91], [-8.364, -10.07, 9.71], [-6.742, -5.034, 9.717], [-6.746, -7.553, 9.716], [-3.326, -10.07, 9.716], [-6.744, -12.588, 9.715], [-8.366, -7.552, 9.72], [-3.328, -7.554, 9.718], [-6.744, -10.07, 9.717], [-6.318, -7.552, 10.723], [-8.793, -10.07, 10.716], [-6.314, -5.033, 10.724], [-6.318, -12.588, 10.722], [-3.751, -10.07, 10.724], [-3.752, -7.553, 10.727], [-8.792, -7.553, 10.728], [-6.319, -10.07, 10.725], [-8.402, -9.855, 13.765], [-7.119, -6.095, 13.748], [-4.445, -8.607, 14.221], [-5.717, -12.393, 14.223], [-6.956, -4.045, 15.545], [-8.215, -7.815, 15.559], [-5.118, -6.312, 15.561], [-6.374, -10.085, 15.55], [-5.169, -14.344, 16.712], [-3.907, -10.56, 16.72], [-6.307, -8.029, 17.391], [-7.57, -11.802, 17.379], [-8.887, -7.589, 18.573], [-7.628, -3.81, 18.574], [-5.674, -10.288, 18.725], [-4.414, -6.511, 18.729], [-8.231, -9.869, 19.834], [-6.977, -6.092, 19.836], [-4.425, -8.586, 20.504], [-5.681, -12.358, 20.502], [-8.222, -7.819, 21.635], [-6.967, -4.046, 21.64], [-6.373, -10.092, 21.752], [-5.114, -6.318, 21.749], [-5.134, -14.36, 22.884], [-3.878, -10.589, 22.887], [-6.362, -8.042, 23.552], [-7.62, -11.818, 23.553], [-8.921, -7.625, 24.666], [-7.661, -3.852, 24.663], [-5.71, -10.322, 24.815], [-4.45, -6.546, 24.814], [-8.288, -9.883, 26.004], [-7.022, -6.111, 26.004]]}}], "notes_on_the_results": {"notes": ["at hole barriers under 0.59 eV the Fermi level is inside r²SCAN's own valence band, whose holes may hold the barrier up", "the search could add or remove atoms at the chemical potentials given, as if from a reservoir, and the interface energy includes what that gained; had the two crystals been their only source, with pure elements left over, the same cells would give 1.55 J/m², or less if those elements reacted in turn"]}, "run_times": ["structure search with the learned potential PET-MAD (236 atoms): 1,088 s on 16 vCPUs (Intel Xeon).", "r²SCAN relaxation in our DFT code (236 atoms): 801 s on 16 vCPUs (Intel Xeon).", "relaxation with the learned potential PET-MAD (472 atoms): 465 s on 60 vCPUs (Intel Xeon).", "r²SCAN relaxation in our DFT code (472 atoms): 3,529 s on 60 vCPUs (Intel Xeon).", "r²SCAN single point in our DFT code (472 atoms): 1,234 s on 60 vCPUs (Intel Xeon)."]}